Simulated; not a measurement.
{"formula": "NaCl", "space_group": "Fm-3m", "property": "the electronic and static permittivities, Born charges and optical vibrations at Γ", "method": {"name": "a repeat of the dielectric response, starting from the crystal as relaxed in r²SCAN", "program": "VASP 6.6.1", "run_in": "r²SCAN", "the_first_calculation_was_run_in": "r²SCAN", "as_run": ["VASP calculated the response to a field from finite fields, and the vibrations at Γ from displacements in r²SCAN, for the crystal as our DFT code relaxed it."], "by_quantity": ["birefringence: r²SCAN, of the electrons alone, at long wavelengths; in size", "refractive index: r²SCAN, of the electrons alone, at long wavelengths"], "the_first_calculation_in_general": "Perturbation theory gives the electronic permittivity and, except in most magnets, the Born charges. Where it can't take the ground state's functional, another stands in. Harmonic vibrations give the ions' part. Against measurements, r²SCAN's electronic permittivity was typically 5% off (HSE06's 2%), at worst 31% high or 66% low, and the top frequency 3%. Across 120 crystals, r²SCAN's static permittivity was typically 4% off below 20, and 21% above. Our DFT code gives the electrons' response and force constants. A repeat uses VASP. Our own scripts take slopes where runs give only forces or Berry phases, impose symmetry and sum rules, find the modes, and apply Gonze and Lee's formulas.", "caveats": ["VASP's response to a field is on a fixed k-mesh, and unlike our DFT code's has no test of its own error."]}, "notes": ["VASP calculated the response to a field from finite fields, and the vibrations at Γ from displacements in r²SCAN, for the crystal as our DFT code relaxed it.", "VASP's response to a field is on a fixed k-mesh, and unlike our DFT code's has no test of its own error. We set its finite fields up to 2.5 times as strong as those from which VASP warns of tunnelling."], "values": {"electronic_permittivity": 2.4, "static_permittivity": 5.5, "refractive_index": 1.551, "birefringence": 0, "lowest_optical_vibration_at_Γ_in_cm⁻¹": 171, "highest_vibration_at_Γ_without_the_longitudinal_shift_in_cm⁻¹": 171, "highest_vibration_at_Γ_with_the_longitudinal_shift_in_cm⁻¹": 260}, "structure": {"cell": {"a": 5.606}, "sites": [["Na", "4a", 0, 0, 0], ["Cl", "4b", 0.5, 0.5, 0.5]], "relaxed_in": "r²SCAN", "starting_structure": "a measured one from the Crystallography Open Database"}, "notes_on_the_results": {"notes": ["Electronic permittivity ε∞, with the ions held: 2.40. Well below the gap and above the vibrations, the mean gives a refractive index of 1.551.", "Born charges in e, as means over directions: Na +1.07, Cl −1.07.", "Static permittivity, with the ions free and the cell held: 5.52. The ions' part comes from the vibration at 171 cm⁻¹, whose kinetic energy is 61% Na and 39% Cl.", "Optical vibrations at Γ, without the longitudinal shift, in cm⁻¹: 171* (×3). Those marked * are infrared-active. With the field that a long polar wave brings, the highest frequency in any direction is 260 cm⁻¹."]}, "run_times": {"this_calculation": ["VASP, r²SCAN finite-field permittivity and Born charges with their ground state (2 atoms, 5×5×5 k-mesh): 5.8 min on 16 vCPUs (AMD EPYC).", "VASP, r²SCAN forces in one displaced cell for Γ phonons, 4 runs (2 atoms, 6×6×6 k-mesh): 7 to 51 s each on 16 vCPUs, summing to 90 s.", "Together these used 1.9 vCPU-hours."]}}